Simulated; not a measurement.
{"formula": "Hf4ZrC4", "space_group": "I4/m", "property": "Bader charges", "method": {"name": "r²SCAN, with Bader's analysis of the density", "program": "our DFT code", "known_error": "In our tests on over 100 crystals, our DFT code's and VASP's mean charges of an element differed by 0.01 e in the median, and by about 0.3 e at most, in perchlorates, where our DFT code's match a calculation with all the electrons."}, "notes": ["A Bader charge is not an oxidation state: in a salt it's usually smaller, and in an alloy it also counts how the atoms share the space.", "Our own script averages the atoms' charges, and gives any maximum of the density on a bond between two like atoms of a non-metal or metalloid to those atoms.", "Electrons between the atoms, as in an electride, count as an atom's unless the density has a maximum there.", "The values leave out spin–orbit coupling."], "values": {"mean_charges_e": {"Hf": 1.81, "Zr": 1.49, "C": -2.18}, "mean_basin_volumes_Å3": {"Hf": 13.1, "Zr": 15.9, "C": 14.5}}, "structure": {"cell": {"a": 7.398, "c": 4.618}, "sites": [["Hf", "8h", 0.1869, 0.3893, 0], ["Zr", "2a", 0, 0, 0], ["C", "8h", 0.0992, 0.7007, 0]], "relaxed_in": "r²SCAN", "starting_structure": "a calculated one from the Alexandria database"}, "ground_state": {"method": "r²SCAN", "program": "our DFT code", "energy_above_hull_meV_per_atom": 28, "magnetic_order": "none"}, "run_times": {"this_property": ["Our DFT code, r²SCAN single point with Bader charges (9 atoms, 768 k-points): 31 s on 4 vCPUs (AMD EPYC)."]}}